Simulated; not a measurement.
{"material": "amorphous Si₅₃Al₄₀Ba₇ oxynitride with 10% N", "family": "silicate glasses and oxynitrides", "design": {"base": "Si", "second": "Ba", "second_percent": 7, "third": "Al", "third_percent": 40, "fourth": null, "fourth_percent": 0, "nitrogen": 10}, "nominal_atomic_percent": {"Al": 15.11, "Ba": 2.64, "N": 6.22, "O": 56.01, "Si": 20.02}, "method": "One cell of this glass, which learned potentials quenched from the melt and DFT then relaxed. One cell's values scatter about the glass's. Springs kept the hot anions from pairing. So fast a quench leaves more disorder than a real glass has, and the composition may really crystallise or unmix. VASP then calculated the cells in r²SCAN+rVV10 at one k-point, without spin. A cell counts as relaxed if no force is over 0.15 eV/Å. A learned potential proposes how the ions follow a strain or a field, and directions in which it slides are pinned. That can leave one cell's modulus a fifth too high. The moduli are Voigt's averages, an upper bound. Neighbours are counted within 1.32 times the cation's usual distance to its three nearest anions, and their means are over the cations. The mean bond length averages each kind of bond's median. The formation energy is from the elements' crystals and molecules, whose runs had their own cutoff and k-meshes, with no correction. The electrons' responses are plain r²SCAN's. The spectrum is of independent electrons on a finer mesh, with the empty bands raised by HSE06's shift. Tauc's line is fitted where α is 30,000 to 200,000 per cm, and no gap is given where it ends well below the cells' lowest transitions. The index is at 633 nm, from ε∞ in a finite field, with that spectrum's dispersion.", "check_against_measurements": {"summary": "Against measurements on dense films and bulk glasses of oxides and oxynitrides, this method's mean error, and its root-mean-square error in a change, were: density 1% low and 5% (45 cases); Young's modulus 18% low and 21% (29 cases); index 1% high and 3% (34 cases); dielectric constant κ 3% low and 37% (76 cases); Tauc gap 13% low and 23% (31 cases, and 1 with no value). Over amorphous materials of all sorts, they were 1% high and 2% for 50 bond lengths, and 1% high and 13% for 53 coordination numbers. No formation energy or thermal conductivity was compared.", "properties": {"density": {"bar": "met", "least_change_taken_as_resolved": "12%"}, "Young's modulus": {"bar": "missed, with an error in a change of 21% (23% among films), against a bar of 11% and 64% for predicting no change", "least_change_taken_as_resolved": "26%"}, "refractive index": {"bar": "missed, with an error in a change of 4.1% among films, against a bar of 3.5% and 19% for predicting no change", "least_change_taken_as_resolved": "7%"}, "dielectric constant κ": {"bar": "missed, with an error in a change of 37% (45% among films), against a bar of 15% and 90% for predicting no change", "least_change_taken_as_resolved": "57%"}, "Tauc gap": {"bar": "missed, with an error in a change of 23%, against a bar of 9% and 39% for predicting no change", "least_change_taken_as_resolved": "26%"}, "mean bond length": {"bar": "missed, with an error in a change of 2.7% among films, against a bar of 2% and 22% for predicting no change", "least_change_taken_as_resolved": "4%"}, "mean coordination number": {"bar": "missed, with an error in a change of 13% (15% among films), against a bar of 10% and 69% for predicting no change", "least_change_taken_as_resolved": "17%"}}}, "atoms_in_the_cell": {"Al": 16, "Ba": 3, "N": 6, "O": 58, "Si": 20}, "density_g_per_cm3": 3.148, "youngs_modulus_gpa": 98.551, "mean_coordination": 4.538, "mean_bond_length_angstrom": 1.874, "formation_energy_ev_per_atom": -2.896, "bulk_modulus_gpa": 73.436, "shear_modulus_gpa": 38.607, "failures": [], "structure_from_the_learned_potential": {"cubic_cell_side_angstrom": 10.862, "positions_angstrom": {"Al": [[2.543, 9.553, 5.064], [9.118, 5.066, 0.215], [5.846, 6.92, 8.394], [10.506, 10.633, 3.831], [7.393, 3.824, 8.486], [4.979, 1.822, 9.533], [1.764, 4.023, 3.172], [5.624, 1.943, 1.299], [7.562, 3.378, 2.427], [1.391, 8.361, 8.856], [7.807, 5.55, 6.459], [8.72, 2.708, 5.708], [3.146, 1.501, 3.583], [6.689, 9.133, 2.556], [0.894, 5.086, 9.49], [9.478, 4.92, 3.363]], "Ba": [[3.599, 10.144, 0.486], [7.471, 10.333, 8.994], [0.882, 7.117, 1.887]], "N": [[3.422, 1.159, 8.763], [2.236, 2.804, 4.42], [3.606, 5.113, 0.564], [6.577, 10.728, 3.506], [0.624, 1.178, 8.645], [2.074, 2.905, 1.671]], "O": [[4.173, 2.549, 0.082], [9.96, 9.168, 3.008], [6.172, 2.569, 3.117], [4.367, 1.046, 2.295], [4.382, 6.42, 9.142], [7.538, 8.138, 3.68], [7.019, 5.602, 8.127], [6.746, 5.852, 5.144], [0.663, 9.742, 5.063], [5.927, 6.512, 0.84], [4.065, 6.002, 5.425], [4.91, 9.232, 2.495], [6.067, 3.85, 1.136], [8.575, 3.538, 10.015], [0.161, 4.447, 2.944], [0.408, 0.996, 2.848], [5.161, 5.325, 3.059], [5.048, 10.228, 7.642], [8.529, 3.549, 4.063], [1.389, 5.729, 5.841], [7.087, 1.73, 5.424], [0.665, 8.087, 7.29], [9.158, 1.699, 7.143], [5.873, 7.866, 6.937], [2.374, 7.882, 4.636], [4.668, 9.481, 5.083], [2.456, 5.611, 3.413], [8.54, 4.704, 1.836], [8.02, 3.846, 6.837], [6.157, 2.682, 8.672], [9.08, 0.451, 4.628], [9.425, 0.755, 10.265], [7.097, 10.072, 6.123], [7.335, 8.799, 0.971], [6.547, 8.009, 9.572], [5.833, 0.796, 10.707], [9.429, 8.382, 5.489], [1.095, 0.694, 0.375], [0.317, 9.46, 9.846], [2.024, 3.502, 9.742], [4.593, 1.225, 4.735], [9.482, 5.874, 6.066], [0.061, 4.933, 8.037], [10.327, 2.63, 0.873], [2.033, 2.979, 7.184], [10.82, 5.271, 0.036], [2.875, 9.296, 8.86], [2.642, 10.441, 6.558], [3.122, 7.746, 0.495], [8.387, 6.565, 10.699], [2.972, 10.577, 3.679], [1.851, 6.609, 9.507], [10.084, 10.187, 7.269], [0.554, 1.245, 5.923], [9.682, 6.641, 3.46], [10.747, 3.633, 5.771], [7.821, 2.01, 1.246], [5.271, 3.741, 5.251]], "Si": [[2.574, 6.322, 4.863], [5.189, 5.201, 1.432], [8.968, 2.192, 0.124], [10.517, 0.891, 7.229], [3.375, 6.54, 10.369], [0.163, 0.201, 9.989], [7.504, 0.169, 4.84], [10.675, 9.007, 6.287], [10.858, 5.169, 6.46], [0.733, 1.844, 1.526], [3.44, 10.506, 7.919], [7.085, 7.447, 0.14], [5.324, 5.29, 4.693], [5.753, 2.348, 4.659], [5.647, 9.327, 6.368], [9.105, 8.068, 3.9], [2.946, 3.543, 0.36], [4.82, 10.487, 3.598], [1.285, 2.686, 5.75], [2.055, 2.148, 8.57]]}}, "structure_relaxed_by_dft": {"cubic_cell_side_angstrom": 10.844, "positions_angstrom": {"Al": [[2.544, 9.551, 5.049], [9.117, 5.066, 0.208], [5.834, 6.917, 8.377], [10.483, 10.618, 3.841], [7.396, 3.825, 8.47], [4.988, 1.807, 9.509], [1.762, 4.019, 3.166], [5.664, 1.913, 1.292], [7.526, 3.399, 2.421], [1.392, 8.327, 8.851], [7.8, 5.556, 6.458], [8.706, 2.707, 5.696], [3.119, 1.51, 3.536], [6.679, 9.12, 2.546], [0.901, 5.066, 9.49], [9.469, 4.902, 3.343]], "Ba": [[3.597, 10.124, 0.477], [7.484, 10.325, 8.918], [0.908, 7.178, 1.916]], "N": [[3.418, 1.151, 8.75], [2.24, 2.811, 4.417], [3.606, 5.095, 0.565], [6.568, 10.716, 3.488], [0.619, 1.172, 8.637], [2.1, 2.865, 1.685]], "O": [[4.193, 2.529, 0.084], [9.931, 9.154, 3.015], [6.15, 2.572, 3.115], [4.387, 1.025, 2.281], [4.379, 6.401, 9.129], [7.51, 8.106, 3.668], [7.006, 5.6, 8.119], [6.74, 5.848, 5.143], [0.657, 9.725, 5.062], [5.916, 6.526, 0.844], [4.053, 6.006, 5.427], [4.906, 9.217, 2.478], [6.067, 3.856, 1.139], [8.57, 3.531, 10.0], [0.158, 4.407, 2.92], [0.413, 0.982, 2.853], [5.153, 5.323, 3.062], [5.039, 10.219, 7.614], [8.506, 3.55, 4.051], [1.392, 5.711, 5.844], [7.061, 1.735, 5.419], [0.654, 8.058, 7.29], [9.124, 1.693, 7.139], [5.851, 7.855, 6.916], [2.349, 7.877, 4.632], [4.635, 9.478, 5.059], [2.445, 5.609, 3.405], [8.53, 4.703, 1.821], [8.014, 3.852, 6.821], [6.174, 2.668, 8.66], [9.068, 0.48, 4.625], [9.406, 0.736, 10.258], [7.079, 10.061, 6.093], [7.356, 8.795, 0.972], [6.522, 8.016, 9.553], [5.844, 0.767, 10.672], [9.39, 8.381, 5.492], [1.101, 0.68, 0.38], [0.325, 9.431, 9.835], [2.025, 3.48, 9.741], [4.566, 1.22, 4.708], [9.472, 5.9, 6.104], [0.067, 4.897, 8.043], [10.305, 2.608, 0.88], [2.024, 2.974, 7.181], [10.821, 5.269, 0.06], [2.879, 9.262, 8.838], [2.618, 10.424, 6.551], [3.103, 7.73, 0.496], [8.37, 6.552, 10.653], [2.945, 10.565, 3.643], [1.855, 6.588, 9.485], [10.062, 10.171, 7.267], [0.547, 1.244, 5.912], [9.675, 6.618, 3.478], [10.715, 3.629, 5.761], [7.783, 2.008, 1.245], [5.248, 3.743, 5.253]], "Si": [[2.561, 6.316, 4.86], [5.184, 5.207, 1.432], [8.945, 2.178, 0.128], [10.494, 0.897, 7.221], [3.366, 6.52, 10.354], [0.162, 0.192, 9.977], [7.491, 0.186, 4.82], [10.655, 8.986, 6.286], [10.838, 5.161, 6.469], [0.737, 1.832, 1.532], [3.43, 10.485, 7.904], [7.08, 7.451, 0.133], [5.314, 5.293, 4.695], [5.724, 2.348, 4.657], [5.629, 9.315, 6.335], [9.078, 8.045, 3.903], [2.963, 3.517, 0.367], [4.807, 10.495, 3.564], [1.284, 2.686, 5.74], [2.051, 2.138, 8.562]]}}, "run_times": ["melt and quench on the learned potential PET-MAD-S 1.6 (with VASP's single points, to correct its pressure), 6 runs (96 to 103 atoms): 6,556 to 7,906 s each on 4 vCPUs (AMD EPYC).", "r²SCAN+rVV10 relaxation in VASP, 6 runs (96 to 103 atoms): 332 to 1,507 s each on 16 vCPUs (AMD EPYC).", "r²SCAN response to a field in VASP, 4 runs (98 to 103 atoms): 1,037 to 2,623 s each on 16 vCPUs (AMD EPYC, Intel Xeon).", "r²SCAN+rVV10 force constants in VASP, 4 runs (98 to 103 atoms): 447 to 1,195 s each on 16 vCPUs (AMD EPYC, Intel Xeon).", "r²SCAN+rVV10 elastic constants in VASP, 6 runs (96 to 103 atoms): 659 to 1,366 s each on 16 vCPUs (AMD EPYC, Intel Xeon).", "HSE06 levels in VASP, 4 runs (98 to 103 atoms): 109 to 432 s each on 16 vCPUs (AMD EPYC).", "r²SCAN optical spectrum in VASP, 4 runs (98 to 103 atoms): 516 to 1,350 s each on 16 vCPUs (AMD EPYC)."]}